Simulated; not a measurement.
{"formula": "Nd3NS3", "space_group": "Pnma", "property": "large polarons", "method": {"name": "r²SCAN, by Fröhlich's model and Feynman's solution of it, from the band masses, the Born charges and the vibrations at Γ", "program": "our DFT code", "known_error": "In our tests on six simple semiconductors and halides, the electrons' coupling lay within 20% of the value that follows from measurements in five (listed by Devreese, arXiv:cond-mat/0004497) and was half of it in CuCl (whose measured phonon we took from memory), and holes, edges of d or f bands and compounds of Pb, Bi or Po weren't tested; none of those tests used our PAW files with 4f in the core."}, "notes": ["With 4f held in the core, the band edges are those of the other electrons, and the real crystal may have a 4f level between them.", "Masses are in electron masses, at the polar phonons' energy from each band edge, and α is the Fröhlich coupling. The model leaves out short-range forces, which can trap a carrier whatever its α.", "The remaining notes are on the crystal's structure and ground state.", "Nd is calculated as trivalent, with its 4f electrons held in the core, so their moment and levels are left out. Its PAW file is pslibrary's, regenerated with an added f projector that was set by agreement with VASP.", "The gap in r²SCAN is typically 20 to 30% too narrow, by our tests."], "values": {"electron_frohlich_coupling": 1.38, "electron_polaron_binding_meV": 57, "electron_polaron_mass_m_e": 0.72, "hole_frohlich_coupling": 1.78, "hole_polaron_binding_meV": 76, "hole_polaron_mass_m_e": 1.7, "mean_longitudinal_polar_phonon_meV": 41}, "structure": {"cell": {"a": 12.288, "b": 4.025, "c": 13.175}, "sites": [["Nd", "4c", 0.0432, 0.25, 0.148], ["Nd", "4c", 0.0788, 0.25, 0.6285], ["Nd", "4c", 0.2191, 0.25, 0.8651], ["N", "4c", 0.0434, 0.25, 0.798], ["S", "4c", 0.085, 0.25, 0.3939], ["S", "4c", 0.2719, 0.25, 0.1958], ["S", "4c", 0.3633, 0.25, 0.4946]], "relaxed_in": "r²SCAN", "starting_structure": "a calculated one from the Materials Project"}, "ground_state": {"method": "r²SCAN", "program": "our DFT code", "energy_above_hull_meV_per_atom": 0, "magnetic_order_without_4f_moments": "none"}, "notes_on_the_results": {"notes": ["ε∞ is 6.63 and ε₀ is 18.8, and 1/ε∞ − 1/ε₀, as a mean over directions, is 0.0976. The longitudinal polar modes that screen most lie between 27 and 69 meV.", "Electrons, at Γ: the conductivity mass is 0.54, and α uses ⟨√m⟩² = 0.57. Summed over the polar modes, α is 1.38, and with a mean phonon of 41 meV the length √(ħ/2mω) is 12.7 Å. The polaron is bound by 57.3 meV, and its mass is 0.72.", "Holes, at Γ: the conductivity mass is 1.2, and α uses ⟨√m⟩² = 0.98. Summed over the polar modes, α is 1.78, and with a mean phonon of 41 meV the length √(ħ/2mω) is 9.7 Å. The polaron is bound by 75.6 meV, and its mass is 1.7. With the band's anisotropy, the coupling adds to the polaron's mass, to first order, as α = 2.13 would in a round band. By direction and band, the masses run from about 0.38 to 1.8 or more, so one mass stands for them only roughly.", "Each band within 0.12 eV of an edge is calculated out to 0.4 Å⁻¹ from it, and interpolated smoothly between the calculated directions. The conductivity mass is from the carriers' mean squared speed in those bands, by Boltzmann's weights. Their kT is set to two fifths of the phonons' energy, so that a parabolic band's current would be carried at that energy.", "For the coupling and the range of masses, a band is taken as a parabola in each direction, which understates α and the polaron's mass where it flattens further out. Where it doesn't reach the phonons' energy, the parabola is fitted where it comes nearest to that, and is rough. In the coupling, a split-off band counts by its Boltzmann factor at 300 K, or is left out if it's over 0.04 eV away and flat in some direction. A polaron's mass is the conductivity mass times the factor that Feynman's whole solution gives for the ellipsoid that best fits its band."]}, "run_times": {"this_property": ["Our DFT code, r²SCAN DFPT Γ-point phonons, permittivity and Born charges with their ground state (28 atoms, 24 k-points, 160-point k-mesh for the field's response in a reduced basis): 42 min on 16 vCPUs (Intel Xeon).", "Our DFT code, r²SCAN single point with band energies, 2 runs (28 atoms, 20 k-points): 17 s (bands at 10 k-points) and 20 s (bands at 56 k-points) on 16 vCPUs.", "Together these used 11 vCPU-hours."]}}